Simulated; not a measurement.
{"material": "amorphous SiO₂/largely crystalline HfO₂ with an oxide layer of 75% Sn and 25% Sc", "family": "dipole layers between amorphous silica and largely crystalline hafnia", "design": {"dopant": "Sc", "codopant": "Sn", "share": 75}, "added_cations_1e14_per_cm2": {"Sc": 1.81, "Sn": 5.44}, "method": "Learned potentials made this structure. NEP89 quenched the two films, and PET-MAD relaxed them, and then, with every mass set to 25 u, melted the middle of the stack at 5000 K, held it at 3200 K for 4.5 ps, cooled it to 1400 K in 9 ps and then to 100 K, and relaxed it. r²SCAN at 500 eV (PAW, Γ point, dipole correction) then relaxed it for up to 12 steps, towards 0.12 eV/Å. Atoms tagged 0 stayed where the potentials put them, and those tagged 2 moved as one body. The undoped stacks' and crystalline oxides' values were calculated beforehand in the DFT code, with the same PAW files. A threshold shift is the vacuum step of a blank, which is the same stack with a layer of HfO₂, less this stack's.", "check_against_measurements": "This method missed its check: for six elements, differences between mean shifts were 0.32 V off, where 0.25 was allowed and predicting no change gives 0.44. That supports a large change's direction, and not its size. The other quantities are unchecked. Measured with Sc alone, in other stacks: −0.05 V for a whole film of its oxide, with fixed charge taken out (Adachi et al., ECS Transactions 11(4), 157, 2007). No measured shift was compared for Sn.", "limits": "There is no silicon channel, gate metal or fixed charge, and the layer was put at the interface by hand. The potentials have no explicit long-range electrostatics. PET-MAD's energies favour large dipoles more than r²SCAN's do, so it probably exaggerates differences between layers. The slab's free faces can set its gap. The melt's height is fixed by an assumed volume for each oxide, which the added thickness mostly repeats.", "note": "This is one small glass. Its step scatters from glass to glass by 0.6 to 1.2 V, depending on the layer, so only the mean of many is a prediction. A state's shares are as the DFT code divides it among the atoms, and another division would give other shares.", "zero_of_the_shifts": "The blank only adds HfO₂ to HfO₂, which should shift nothing, yet its vacuum step lies 0.26 ± 0.05 V from that of the stack with no layer, for an unknown cause. So the zero of these shifts is unsure by about that much, and those from the blank were mostly more negative than the measured ones. This layer's mean shift is negative from the blank and positive from the stack with no layer, so the calculation doesn't show which way it moves a threshold.", "threshold_shift_of_all_cells_V": {"mean": -0.063, "standard_error": 0.071, "cells": 120, "mean_from_the_stack_with_no_layer": 0.221}, "r2SCAN": {"vacuum_step_hafnia_less_silica_eV": -1.57, "slab_gap_eV": 2.721, "highest_filled_state_shares": {"O": 0.96, "Si": 0.02, "Hf": 0.0, "Sn": 0.01, "Sc": 0.01}, "lowest_empty_state_shares": {"O": 0.56, "Si": 0.01, "Hf": 0.04, "Sn": 0.37, "Sc": 0.01}, "threshold_shift_V": -0.056, "largest_force_left_eV_per_angstrom": 0.072, "dopants": {"Sc": {"effective_coordination_number": 4.75, "oxygen_bond_angstrom": 2.1, "share_of_its_oxygens_on_Si": 0.3, "share_of_its_oxygens_on_Hf": 0.4}, "Sn": {"effective_coordination_number": 5.01, "oxygen_bond_angstrom": 2.036, "share_of_its_oxygens_on_Si": 0.27, "share_of_its_oxygens_on_Hf": 0.5}}, "Si_O_Si_bridges": 44, "oxygens_on_one_Si": 8, "O_O_bonds": 0}, "structure_from_the_learned_potentials": {"cell_angstrom": [10.5, 10.5, 29.0], "elements": "O Si O O O O O O O O O O O Si Si Si O O Si Si O O O O Si Si O Si Si O Si O Si O O O O Si O Si Si O O O Si O O O O O Si O O O O O O O Si O Si O Si O O Si Si Si Si O O O O Hf O O O Hf O O O Hf O O Hf O O Hf Hf O O Hf O O O O Hf O O O O Hf Hf O Hf O Hf Hf O Hf O O O Hf O O Hf O O Hf O O O Hf Hf O Hf O O O O Hf Hf O O Hf O O O O O Hf O O Sn O O O Sn O Sn O O O O Sn O O Sn O Sn O Sc O O Sc O", "tags": "10011000111011110011001000001110011011000111110101101001111000011100110012112122211122112221111112212122222121121222112122112111221221122111222111111111111111111111111", "positions_angstrom": [[9.245, 3.772, 14.069], [8.002, 7.991, 5.949], [7.133, 3.147, 7.32], [7.988, 6.499, 9.303], [1.171, 6.063, 10.522], [8.863, 3.274, 5.412], [6.727, 7.056, 5.562], [1.797, 2.548, 8.399], [5.603, 7.548, 14.694], [2.784, 4.609, 15.395], [3.466, 5.175, 10.607], [3.029, 1.208, 6.485], [10.056, 8.526, 12.86], [5.079, 0.014, 12.095], [8.56, 4.566, 12.807], [0.937, 8.156, 13.69], [7.755, 9.486, 5.287], [6.931, 1.698, 5.063], [4.888, 5.019, 11.294], [2.222, 0.524, 13.257], [6.109, 5.636, 7.695], [7.339, 0.576, 7.423], [10.299, 2.516, 10.473], [2.779, 5.827, 8.301], [5.842, 5.8, 6.108], [6.678, 1.872, 8.19], [9.803, 2.257, 7.868], [6.895, 0.259, 5.865], [4.389, 8.818, 9.401], [1.405, 6.786, 12.986], [0.821, 5.544, 12.051], [10.271, 7.116, 8.08], [10.006, 3.238, 6.549], [2.098, 1.434, 14.616], [4.922, 6.189, 12.401], [5.298, 10.439, 5.867], [6.056, 5.35, 10.24], [6.56, 2.589, 11.299], [10.113, 4.796, 6.995], [2.876, 5.554, 6.701], [8.895, 7.682, 8.738], [6.927, 2.206, 9.743], [7.804, 3.41, 11.925], [4.798, 9.762, 10.669], [9.09, 8.959, 11.595], [9.23, 0.098, 11.551], [8.03, 8.326, 7.534], [5.21, 3.466, 11.619], [1.516, 6.285, 6.116], [3.686, 0.673, 12.603], [10.497, 0.985, 11.088], [4.183, 9.732, 8.033], [6.214, 1.154, 11.969], [0.881, 2.665, 5.9], [4.234, 6.1, 5.977], [9.388, 8.541, 10.036], [1.938, 9.446, 13.554], [3.126, 7.866, 9.84], [2.608, 6.299, 9.824], [3.01, 3.944, 6.507], [10.464, 6.344, 6.656], [6.355, 4.455, 5.293], [4.367, 0.51, 7.07], [9.692, 5.399, 11.992], [0.588, 0.472, 9.614], [6.409, 6.368, 9.078], [2.219, 2.569, 6.819], [7.271, 3.165, 5.707], [0.402, 2.0, 9.023], [5.624, 7.785, 9.151], [9.401, 7.14, 5.65], [5.075, 1.674, 7.973], [5.778, 7.066, 18.415], [9.136, 10.085, 23.509], [3.836, 9.948, 20.043], [0.338, 9.904, 19.68], [5.636, 8.622, 22.116], [9.196, 5.924, 19.757], [2.136, 0.845, 21.929], [2.137, 3.37, 22.117], [7.387, 0.879, 23.885], [7.405, 8.495, 18.618], [0.312, 10.3, 16.537], [9.186, 7.383, 18.306], [7.385, 7.503, 22.405], [3.885, 6.13, 23.877], [1.015, 7.841, 15.324], [3.856, 3.248, 18.695], [2.137, 10.087, 23.51], [3.887, 8.938, 23.937], [9.134, 0.839, 21.926], [5.615, 0.564, 19.831], [9.228, 4.427, 18.116], [7.294, 5.27, 16.471], [4.204, 10.111, 16.029], [7.415, 4.708, 19.894], [7.238, 3.206, 18.453], [3.887, 0.879, 23.88], [2.137, 8.62, 22.118], [6.962, 8.307, 16.589], [5.637, 6.096, 21.924], [1.987, 5.861, 19.782], [3.886, 2.254, 22.41], [9.136, 3.365, 22.121], [5.636, 4.839, 23.506], [7.383, 3.689, 23.936], [3.885, 7.506, 22.407], [0.393, 3.186, 18.498], [7.385, 8.937, 23.932], [3.98, 8.454, 18.475], [2.311, 1.716, 18.078], [0.388, 3.686, 23.936], [7.35, 1.991, 20.22], [5.637, 10.088, 23.509], [9.138, 8.616, 22.118], [0.384, 6.127, 23.886], [9.084, 0.537, 19.873], [3.748, 7.245, 20.092], [9.14, 6.089, 21.925], [2.142, 0.502, 19.782], [2.131, 6.094, 21.927], [3.887, 3.689, 23.935], [0.337, 4.638, 19.991], [0.24, 8.775, 17.969], [0.386, 7.5, 22.411], [0.398, 7.155, 20.323], [5.647, 5.712, 19.877], [1.078, 1.055, 12.262], [0.387, 8.936, 23.937], [7.386, 6.13, 23.877], [3.809, 1.978, 20.276], [2.136, 4.838, 23.509], [7.385, 2.252, 22.411], [7.437, 7.212, 20.29], [3.827, 4.701, 20.117], [0.387, 2.251, 22.41], [5.636, 3.372, 22.115], [5.623, 9.606, 18.383], [5.546, 1.927, 18.342], [0.515, 1.949, 20.194], [5.639, 0.846, 21.928], [9.136, 4.837, 23.509], [0.384, 0.877, 23.881], [9.162, 1.881, 18.428], [5.995, 9.611, 15.312], [3.867, 7.023, 16.805], [7.61, 8.386, 11.864], [7.535, 5.674, 13.404], [6.446, 7.265, 12.938], [5.478, 4.4, 18.222], [1.978, 6.216, 16.171], [2.136, 4.326, 18.242], [5.608, 9.468, 13.242], [0.266, 5.164, 15.75], [7.393, 9.94, 20.126], [5.852, 6.55, 16.399], [1.529, 6.99, 18.018], [10.463, 2.615, 16.337], [9.06, 0.977, 16.468], [2.273, 9.531, 18.059], [8.983, 4.277, 15.997], [7.771, 2.667, 16.51], [1.274, 3.588, 14.599], [7.698, 0.156, 15.245], [1.399, 4.22, 12.747], [2.37, 0.38, 16.376], [8.83, 9.907, 18.016]]}, "structure_after_r2SCAN": {"cell_angstrom": [10.5, 10.5, 29.0], "elements": "O Si O O O O O O O O O O O Si Si Si O O Si Si O O O O Si Si O Si Si O Si O Si O O O O Si O Si Si O O O Si O O O O O Si O O O O O O O Si O Si O Si O O Si Si Si Si O O O O Hf O O O Hf O O O Hf O O Hf O O Hf Hf O O Hf O O O O Hf O O O O Hf Hf O Hf O Hf Hf O Hf O O O Hf O O Hf O O Hf O O O Hf Hf O Hf O O O O Hf Hf O O Hf O O O O O Hf O O Sn O O O Sn O Sn O O O O Sn O O Sn O Sn O Sc O O Sc O", "tags": "10011000111011110011001000001110011011000111110101101001111000011100110012112122211122112221111112212122222121121222112122112111221221122111222111111111111111111111111", "positions_angstrom": [[9.193, 3.63, 13.933], [8.002, 7.991, 5.949], [7.133, 3.147, 7.32], [8.003, 6.478, 9.289], [1.196, 6.148, 10.584], [8.863, 3.274, 5.412], [6.727, 7.056, 5.562], [1.797, 2.548, 8.399], [5.38, 7.404, 14.537], [2.58, 4.396, 15.321], [3.436, 5.111, 10.544], [3.029, 1.208, 6.485], [9.984, 8.516, 12.877], [5.069, -0.054, 12.066], [8.53, 4.511, 12.722], [0.786, 8.111, 13.784], [7.755, 9.486, 5.287], [6.931, 1.698, 5.063], [4.851, 4.918, 11.227], [2.172, 0.396, 13.22], [6.109, 5.636, 7.695], [7.339, 0.576, 7.423], [10.325, 2.422, 10.483], [2.779, 5.827, 8.301], [5.842, 5.8, 6.108], [6.678, 1.872, 8.19], [9.803, 2.257, 7.868], [6.895, 0.259, 5.865], [4.414, 8.809, 9.374], [1.294, 6.728, 13.12], [0.783, 5.539, 12.058], [10.271, 7.116, 8.08], [10.006, 3.238, 6.549], [1.953, 1.381, 14.499], [4.874, 5.996, 12.418], [5.298, 10.439, 5.867], [6.049, 5.373, 10.255], [6.532, 2.508, 11.265], [10.113, 4.796, 6.995], [2.876, 5.554, 6.701], [8.895, 7.682, 8.738], [6.954, 2.109, 9.742], [7.746, 3.396, 11.834], [4.812, 9.778, 10.612], [9.024, 8.908, 11.592], [9.153, 0.049, 11.512], [8.03, 8.326, 7.534], [5.155, 3.355, 11.478], [1.516, 6.285, 6.116], [3.655, 0.518, 12.62], [10.457, 0.853, 10.992], [4.183, 9.732, 8.033], [6.192, 1.105, 11.998], [0.881, 2.665, 5.9], [4.234, 6.1, 5.977], [9.384, 8.515, 10.046], [1.843, 9.376, 13.767], [3.169, 7.848, 9.845], [2.614, 6.296, 9.822], [3.01, 3.944, 6.507], [10.464, 6.344, 6.656], [6.355, 4.455, 5.293], [4.367, 0.51, 7.07], [9.657, 5.384, 11.945], [0.513, 0.396, 9.492], [6.422, 6.364, 9.073], [2.219, 2.569, 6.819], [7.271, 3.165, 5.707], [0.404, 1.968, 9.0], [5.661, 7.792, 9.14], [9.401, 7.14, 5.65], [5.075, 1.674, 7.973], [5.532, 6.796, 18.206], [8.874, 9.739, 23.308], [3.567, 9.631, 19.851], [0.103, 9.596, 19.4], [5.374, 8.275, 21.915], [8.962, 5.645, 19.554], [1.874, 0.498, 21.728], [1.875, 3.024, 21.916], [7.124, 0.532, 23.684], [7.196, 8.218, 18.429], [0.078, 10.178, 16.304], [8.988, 7.138, 18.117], [7.123, 7.157, 22.204], [3.622, 5.783, 23.676], [0.739, 7.751, 15.418], [3.606, 2.961, 18.502], [1.874, 9.74, 23.309], [3.625, 8.591, 23.736], [8.872, 0.493, 21.725], [5.372, 0.268, 19.629], [9.023, 4.207, 17.926], [7.07, 5.087, 16.31], [4.048, 10.032, 15.837], [7.162, 4.4, 19.668], [6.977, 2.926, 18.244], [3.624, 0.533, 23.68], [1.874, 8.274, 21.917], [6.774, 8.091, 16.409], [5.375, 5.75, 21.723], [1.735, 5.555, 19.615], [3.624, 1.908, 22.209], [8.874, 3.018, 21.92], [5.374, 4.492, 23.305], [7.121, 3.343, 23.735], [3.622, 7.159, 22.206], [0.162, 2.911, 18.325], [7.123, 8.591, 23.731], [3.72, 8.167, 18.325], [2.042, 1.459, 17.893], [0.125, 3.34, 23.735], [7.099, 1.674, 20.012], [5.375, 9.742, 23.308], [8.876, 8.27, 21.917], [0.121, 5.781, 23.685], [8.859, 0.24, 19.655], [3.523, 6.917, 19.914], [8.877, 5.742, 21.724], [1.879, 0.192, 19.566], [1.868, 5.747, 21.726], [3.625, 3.342, 23.734], [0.084, 4.319, 19.822], [0.008, 8.536, 17.605], [0.124, 7.153, 22.21], [0.14, 6.812, 20.157], [5.399, 5.414, 19.662], [1.088, 0.767, 12.11], [0.125, 8.59, 23.736], [7.123, 5.784, 23.676], [3.561, 1.656, 20.067], [1.874, 4.491, 23.308], [7.123, 1.906, 22.21], [7.186, 6.894, 20.078], [3.599, 4.373, 19.936], [0.124, 1.905, 22.209], [5.374, 3.025, 21.914], [5.369, 9.314, 18.2], [5.311, 1.639, 18.142], [0.241, 1.619, 19.998], [5.377, 0.499, 21.727], [8.874, 4.49, 23.308], [0.122, 0.53, 23.68], [8.901, 1.632, 18.225], [5.822, 9.454, 15.212], [3.64, 6.846, 16.576], [7.574, 8.261, 11.832], [7.531, 5.607, 13.391], [6.379, 7.137, 12.866], [5.216, 4.121, 18.005], [1.776, 6.008, 16.058], [1.889, 4.065, 18.073], [5.59, 9.346, 13.146], [0.047, 5.068, 15.589], [7.165, 9.637, 19.925], [5.624, 6.356, 16.198], [1.348, 6.752, 17.907], [10.258, 2.471, 16.183], [8.861, 0.822, 16.272], [2.053, 9.282, 17.796], [8.785, 4.133, 15.847], [7.569, 2.499, 16.295], [1.077, 3.426, 14.472], [7.521, -0.022, 15.08], [1.342, 4.177, 12.669], [2.175, 0.162, 16.178], [8.599, 9.655, 17.787]]}, "run_times": ["melt and quench of 2 cells with the learned potential PET-MAD, 64 runs (167 atoms): 2,119 to 5,516 s each on 4 vCPUs (AMD EPYC, Intel Xeon).", "r²SCAN relaxation, 127 runs (167 atoms): 116 to 1,240 s each on 16 vCPUs (AMD EPYC, Intel Xeon).", "HSE06 single point, 4 runs (167 atoms): 439 to 842 s each on 16 vCPUs (AMD EPYC, Intel Xeon)."]}